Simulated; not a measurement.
{"formula": "YZrZn4", "space_group": "Pmmm", "property": "relaxed structure and formation energy", "method": {"name": "r²SCAN", "program": "dft", "known_error": "On alloys and other crystals with few anions or none in our tests, it missed measured formation enthalpies by 0.05 eV per atom and volumes by 1.5% on average. Its competing phases and elements may have used any of our builds. Put on one zero, their energies agreed within 0.13 meV per atom in nine of ten, but about one magnetic run in fifty ended in another state."}, "notes": ["A learned potential took the relaxation's first steps, and DFT finished it. No distortion of lower symmetry was looked for, except any that an order of spins or orbitals brings, so the crystal may be unstable against one.", "The hull is built from a list of measured and predicted phases of these elements, in the same method. Most of those were relaxed by a learned potential and then loosely by DFT, which in a few left the potential's cell as it was.", "In our tests the cohesive energies of 22 transition metals missed by 0.4 eV per atom on average, and a compound carries its elements' errors in proportion.", "The states at the Fermi level are averaged over about 0.1 eV.", "A label such as Zn1 counts that element's sites, in the structure's order.", "The formation energy is relative to hcp Y (ferromagnetic in r²SCAN, unlike the real metal; the moments lower that metal by about 40 meV per Y atom), ω-Zr (lower in r²SCAN than its usual form) and hcp Zn.", "Our list of phases has no other structure of this formula, so none was compared."], "structure": {"cell": {"a": 3.352, "b": 4.348, "c": 7.544}, "sites": [["Y", "1a", 0, 0, 0], ["Zr", "1g", 0, 0.5, 0.5], ["Zn", "2s", 0.5, 0, 0.3394], ["Zn", "2t", 0.5, 0.5, 0.1747]], "relaxed_in": "r²SCAN", "before_relaxation": {"source": "a calculated one from the Alexandria database", "space_group": "Pmmm", "cell": {"a": 3.319, "b": 4.422, "c": 7.651}, "sites": [["Y", "1a", 0, 0, 0], ["Zr", "1g", 0, 0.5, 0.5], ["Zn", "2s", 0.5, 0, 0.3391], ["Zn", "2t", 0.5, 0.5, 0.1749]]}}, "values": {"formation_energy_eV_per_atom": -0.369, "energy_above_hull_meV_per_atom": 45, "cohesive_energy_eV_per_atom": 2.99, "band_gap_eV": 0.0, "states_at_fermi_level_per_eV_per_atom": 0.67, "unenhanced_sommerfeld_coefficient_mJ_per_K2_per_mol_of_atoms": 1.58, "density_g_per_cm3": 6.67, "volume_Å3_per_atom": 18.32, "magnetic_order": "none", "dimensions_of_bonding": 3, "is_polar": false, "nearest_neighbours_Å": {"Zn–Zn": 2.42, "Zr–Zn": 2.97, "Y–Zn": 3.05}, "neighbours": {"Y": "12 Zn (8 at 3.05 and 4 at 3.06 Å) and 2 Y at 3.35 Å", "Zr": "12 Zn (4 at 2.97 and 8 at 3.00 Å) and 2 Zr at 3.35 Å", "Zn1": "3 Zn (1 at 2.42 and 2 at 2.50 Å), 4 Zr at 3.00 Å and 2 Y at 3.06 Å", "Zn2": "3 Zn (2 at 2.50 and 1 at 2.64 Å), 2 Zr at 2.97 Å and 4 Y at 3.05 Å"}, "lowest_mixture_of_other_formulas": [{"formula": "YZn2", "space_group": "Imma", "share_of_atoms": 0.5, "formation_energy_eV_per_atom": -0.453, "structure_is_by_analogy": true}, {"formula": "ZrZn2", "space_group": "Fd-3m", "share_of_atoms": 0.5, "formation_energy_eV_per_atom": -0.374, "structure_is_from": "the Materials Project"}], "energy_above_that_mixture_meV_per_atom": 45}, "notes_on_the_results": {"notes": ["No lower state came from starting with parallel or opposed spins. The first, coarse run had moments, which died in the relaxation."]}, "run_times": {"relaxation_and_ground_state": ["The learned potential PET-MAD, first guess at the structure, which DFT may not use (6 atoms): 14 s on 4 vCPUs (AMD EPYC).", "r²SCAN single point, 12 runs: from 8 s (6 atoms, 288 k-points, light settings) to 24 s (12 atoms, 144 k-points, spin-polarised, light settings) on 4 vCPUs (AMD EPYC), summing to 3.1 min.", "r²SCAN single point (12 atoms, 189 k-points, spin-polarised, light settings): 7 s on 16 vCPUs (AMD EPYC).", "r²SCAN relaxation, 2 runs (6 atoms, 336 k-points, spin-polarised, 6 steps): 13 to 16 s each on 16 vCPUs (AMD EPYC).", "r²SCAN single point with band energies (6 atoms, 392 k-points, bands at 338 k-points): 7 s on 16 vCPUs (AMD EPYC).", "Together these used 25 vCPU-minutes."]}}